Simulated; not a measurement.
{"formula": "Ra3PuSe7", "space_group": "Imm2", "property": "refractive index and optical absorption", "method": {"name": "r²SCAN+rVV10 by independent particles, moved to HSE06's gap, without excitons, local fields, phonons or spin–orbit coupling", "program": "dft", "known_error": "We have no test on magnets, and in our tests on 54 other crystals with direct gaps over 1.2 eV, it missed the refractive index measured below the gap by 3% on average."}, "notes": ["Spin–orbit coupling, which is left out, splits a partly filled f shell, and may change the gap and this spectrum markedly.", "The onsets share the error of HSE06's gap. We have no test on such magnets, and in our tests on four magnetic dioxides of actinides HSE06 missed the measured gap by 0.3 eV on average.", "The remaining notes are on the crystal's structure and ground state.", "Nearly all the compounds of Ra from which the hull is built are copies of like elements' compounds, so a missing competing phase is likelier than usual.", "A partly filled 5f shell has several states in r²SCAN, and a calculation can end in one that is up to 0.1 eV per atom above the lowest, with another gap and another ranking of the magnetic orders.", "r²SCAN puts the filled 5f levels of plutonium too high and the empty ones too low, so the real gap may be much wider than r²SCAN's.", "r²SCAN+rVV10 can choose the wrong magnetic order, or give one to a crystal that really has none."], "caution": "Some of these results are doubtful; see the notes after them.", "values": {"refractive_index_at_long_wavelengths": 2.59, "electronic_permittivity": 6.72, "refractive_index_at_589_nm": 2.43, "refractive_index_at_589_nm_by_polarisation": {"along a": 2.64, "along b": 2.13, "along c": 2.49}, "birefringence_at_long_wavelengths": 0.13, "birefringence_at_589_nm": 0.515, "abbe_number": null, "onset_of_direct_absorption_at_1_per_μm_eV": 1.53, "onset_above_band_gap_eV": 0.27, "onset_of_direct_absorption_at_10_per_μm_eV": 1.67, "direct_absorption_at_589_nm_per_μm": 9.8, "efficiency_of_an_ideal_solar_cell_0.5_μm_thick_by_direct_absorption_percent": 25.4}, "structure": {"cell": {"a": 5.853, "b": 12.646, "c": 9.622}, "sites": [["Ra", "2a", 0, 0, 0], ["Ra", "4d", 0, 0.2582, 0.2929], ["Pu", "2b", 0, 0.5, 0.9131], ["Se", "2a", 0, 0, 0.3626], ["Se", "4c", 0.2969, 0, 0.6928], ["Se", "4d", 0, 0.2718, 0.948], ["Se", "4d", 0, 0.4058, 0.6264]], "relaxed_in": "r²SCAN+rVV10", "starting_structure": "a guess, made by putting other elements into another crystal's structure, with its cell estimated from like compounds, by learned potentials and a fit to DFT's volumes"}, "ground_state": {"method": "r²SCAN+rVV10", "program": "dft", "energy_above_hull_meV_per_atom": 23, "magnetic_order": "antiferromagnetic"}, "notes_on_the_results": {"notes": ["Every transition is moved up by 0.70 eV, which makes the least direct gap 1.40 eV, as in HSE06. The band gap in HSE06 is 1.26 eV, and without phonons nothing is absorbed between the two.", "The transition across r²SCAN+rVV10's least direct gap is forbidden or nearly so: its Kane energy 2|p|²/m is under 0.01 eV. The first transition at that point whose mean Kane energy is 1 eV or more lies 2.86 eV higher.", "Some polarisation reaches 1 per μm at 1.48 eV, and at 1.60 eV all of them do, a spread of 0.12 eV. By axis, it is first reached at 1.60 eV along a, 1.48 eV along b and 1.57 eV along c.", "Up to 8 eV, the mean ε₂, smoothed by 0.1 eV, has peaks of 4.5 at 1.8 eV, 3.7 at 3.3 eV and 9.9 at 6.9 eV.", "Light of 589 nm lies above the direct gap, so the index there is the real part of a complex one, which we haven't tested and which can change fast with the wavelength. The mean index rises by 0.1982 from 656 to 486 nm, for an Abbe number of 7.2, which doesn't count, since the crystal absorbs at or near those wavelengths.", "Sunlight (AM1.5G) offers 37.1 mA/cm² above the band gap of 1.26 eV, of which a film 500 nm thick on a mirror, with no reflection at its front, absorbs 28.7 by direct transitions. With only the radiative loss of a perfect absorber with that gap, a film's efficiency would be 25.4%. That is as uncertain as the absorption near the edge.", "The shift exceeds the gap that it corrects, so the strength of the absorption near the edge is uncertain. Where that absorption is strong, the index is uncertain too, even at long wavelengths. In a magnet one shift for all transitions is crude, and those within an ion's own shell, which colour many such crystals, are missing. Its magnetic order, with its orbitals, has less symmetry than the given structure, and so adds to any difference between polarisations. Domains, or warmth, would average that part out. Local fields, which are strong in a molecule or a molecular ion, would lower the index most along its bonds, and can halve the birefringence. With Pu, spin–orbit coupling could lower the edge by anything from almost nothing to about 1.2 eV, and no value from this spectrum is corrected for that. If p, d or f levels of Pu form a band edge, spin–orbit coupling mixes them, which can brighten a weak or forbidden transition, though not one that parity forbids, and can shrink the spread between polarisations. r²SCAN+rVV10 misplaces the f levels of Pu, so the transitions from or to them are unreliable.", "The order of its spins splits polarisations that the given structure makes alike, so the spread of the onsets is unsure, and the birefringence may owe something to that order.", "The remaining notes are on the crystal's structure and ground state.", "The ground state's moments on plutonium are the spins alone, without the orbital moments that spin–orbit coupling brings. The real moments on plutonium, and their order, may be quite different, or they may vanish.", "In its magnetic order, a distortion strains the crystal by up to 0.6% and shifts atoms by up to 0.07 Å, which is averaged out in the structure that is given.", "The ground state's band edges weren't searched for again with spin–orbit coupling, so its gap with that may be too wide."]}, "run_times": {"this_property": ["HSE06 single point with band energies (22 atoms, 9 k-points, bands at 3 k-points, spin-polarised): 28 min on 32 vCPUs (Intel Xeon).", "PBEsol+U single point (22 atoms, 9 k-points, spin-polarised): 2.4 min on 4 vCPUs (Intel Xeon).", "PBEsol+U search for the lowest filling of the orbitals, with its SCF unconverged (22 atoms, 9 k-points, spin-polarised, light settings): 3.9 min on 4 vCPUs (Intel Xeon).", "HSE06 single point with band energies, with its SCF unconverged, 2 runs (22 atoms, 9 k-points, bands at 3 k-points, spin-polarised): 3.9 to 5.1 min each on 32 vCPUs (Intel Xeon).", "r²SCAN+rVV10 single point with independent-particle optics, 2 runs (22 atoms, 72 k-points, spin-polarised): 7.2 min (1 k-point for the optics, 90 empty bands) and 3.3 h (177 empty bands, k·p interpolation between the k-points) on 16 vCPUs (Intel Xeon).", "Together these used 75 vCPU-hours."]}}